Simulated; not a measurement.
{"property": "capture of carriers at a defect's level", "host": "Hf₀.₅Zr₀.₅O₂ in hafnia's polar orthorhombic form, with Hf and Zr in alternate (001) planes", "formula": "HfZrO4", "space_group": "Pc", "defect": "Si on a site of Hf", "symbol": "Si_Hf", "level": "(0/-1)", "method": "Every value is calculated by DFT, and not measured, in our plane-wave PAW DFT code. Each is under its method's name: the screened hybrid HSE06; DD-r²SCAN, which is r²SCAN with a share of 1/ε∞ = 0.205 of unscreened exact exchange; the middle-range hybrid HISS; or plain r²SCAN, whose gap is too narrow. The cell has 144 sites, on r²SCAN's lattice, with one mean-value k-point and smooth cutoffs centred on 510 eV (HSE06 and HISS) and 540 eV (DD-r²SCAN and r²SCAN). Each charge's start came from a search of many sites, shapes and spins in r²SCAN and HSE06, on an earlier build. HSE06 relaxed those starts. To find two states that a downhill path joins, one charge's structure is then given the other charge and relaxed. Each method relaxed both states at those spins, and followed each along the line through the minima, with closed shells kept unpolarised. Lower electronic states were searched for at both minima's structures, and not at the other points. The points take a looser SCF tolerance than the default, which moved a test's energy by under 0.2 meV. Where the carrier leaves its orbital on the defect, the difference of the two curves is extended as a straight line. Levels have Kumagai and Oba's correction (Phys. Rev. B 89, 195205), and count from that method's own band edges. The ions beyond the cell are added, as a second vibration that a point charge displaces, to the relaxation energies, Huang–Rhys factors, light, barriers and cross-sections. Cross-sections follow Alkauskas, Yan and Van de Walle (Phys. Rev. B 90, 075202), on each method's anharmonic curves. All take HSE06's electron–phonon coupling with the bands within 26 meV of the edge, uncorrected for the cell's charge, and a point charge's Sommerfeld factor at HSE06's harmonic mean mass. That analysis is by our own code. There is no spin–orbit coupling, dispersion term, vibrational entropy or narrowing of the gap by vibrations.", "lab_check": {"result": "This kind missed most of the marks that were set before it was compared with measurements. Only its levels passed. The figures are HSE06's, mostly for Si, Ge and GaN, and no gate oxide or silicon nitride was checked.", "levels": "Passed in HSE06 and DD-r²SCAN, and missed in the other two. 55 of 57 were found, and missed by 0.13 eV on average (10% of the gap), and by up to 0.67. DD-r²SCAN's missed by 0.13, HISS's by 0.18 and r²SCAN's by 0.28. Differences within a host missed by 0.14 eV, which is 90% of their mean size, though those over 0.2 eV had the right sign in 93% of pairs. The only three in oxides (Ga₂O₃ and ZnO) were all about 0.4 eV too shallow (34 to 71% of their depth). HSE06's gaps of GaN and AlN are 8% too narrow, and the other hybrids' 5 to 16% too wide. Oxides' gaps may be further off.", "relaxation_energies": "Missed. 20 were too large by 0.17 eV on average (53% of the measured mean), as an offset and not a factor, and the other hybrids' were larger still. In GaN about 0.07 eV of that comes from how the measured ones are defined. Changes within a host were good to 28%, and those over 0.1 eV had the right sign in 96% of pairs. Ten phonon energies were 37% too low, largely as they leave out the ions beyond the cell.", "light": "Missed. All 16 energies were too low, by 0.45 eV on average (17%; DD-r²SCAN's missed by 12% and HISS's by 11%) and by up to 1.3 in ZnO, though changes over 0.2 eV within a host all had the right sign. Ten widths in GaN were within 11% on average, but their order was unreliable.", "cross_sections": "Missed badly. 30 of 44 got a value. The 16 that release under three times their relaxation energy were off by a median factor of 10, and by up to 10⁵. The other 14 were off by a median factor of about 6,000, and by up to 10¹⁰ or more, nearly all too low, as were all 7 at attractive centres.", "barriers": "Missed. The cross-sections' own had a value for only 11, which missed by 0.02 eV on average, or as much as their size. Of the 16 classical barriers on the curves, 8 were under 0.1 eV, and the rest were 0.12 to 2.3 eV. So a high barrier or a small cross-section here doesn't show that the real capture is slow."}, "known_error": "A random sample, of 69 levels of 25 defects, was repeated in HSE06 in a cell about twice as large, at one k-point. In gaps over 2 eV the levels moved by 0.3% of the gap on average, the relaxation energies by 1.5% of their mean and the barriers by 5% of theirs. In narrower gaps those were 1.3%, 7% and 27%, the last mostly in a few cases. Cross-sections typically moved under twofold, but at worst by over 10⁵ (in Ge). By the later, fuller set of those repeats, about one in nine distances between the minima, and one in seven Huang–Rhys factors, moved by 10% or more. Searching 26 crossings in all coordinates changed their barriers by about 20% of their mean, and lowered 5 by over 0.1 eV. In a small cell, VASP's HSE06 repeated 172 sums of the two relaxation energies to 0.3% of their mean in the wider gaps, and to 0.5% in the narrower. In one more it ended in another electronic state, and was 55% higher. A barrier that rests on an extended curve is rough. Searching 61 defects again, with three times the random moves, found a lower state at 7 of their 183 stable charges (4%).", "definitions": "Q is the mass-weighted distance along the straight line from the higher charge's minimum (x = 0) to the lower's (x = 1). A charge's relaxation energy is its energy at the other's structure above its own minimum. Its phonon energy is from the cell's curvature along Q about that minimum, and its Huang–Rhys factor counts the phonons in its relaxation. A barrier on the curves is the least classical energy at which the two states meet, with the carrier at its band's edge. Tunnelling or a crossing off the line can make a real activation energy far lower, and a repulsive centre's field adds to it. Marcus's is (released − λ)²/4λ, for the mean relaxation energy λ, where the two are within twofold. A capture is inverted if it releases more than the final charge's relaxation energy. Light's energies are vertical ones, between the level and that band's edge. They're given where they lie in the gap and both charges keep the carrier on the defect, and don't show that it glows. A width is at half height, for a Gaussian. It takes one vibration along the line for all those in the cell, and so is narrower than they would give wherever soft and stiff ones both take part. A cross-section is for direct capture by many phonons alone, into one final structure, and is the coefficient over √(3kT/m), with the density-of-states mass. It leaves out capture through excited or hydrogen-like states, other vibrations, Auger capture and light, so a real one can be far larger. The carrier is taken to be in its band, though many oxides trap holes by themselves. A host's atom between the sites, with an empty site beside it, has sometimes just swung aside by about 1 Å, with its bonds whole. A small v is a vacancy.", "notes_with_values_in_HSE06_unless_they_name_another_method": ["In this host HSE06 traps a hole with no defect, about 0.35 eV from its band's edge. So a defect binds one only by as much as its level is deeper than that.", "Some of these results are doubtful; see the notes after them."], "band_gap_eV": {"HSE06": 5.62, "DD-r²SCAN": 6.33, "HISS": 6.49, "r²SCAN": 4.47}, "level_above_valence_band_eV": {"HSE06": 5.26, "DD-r²SCAN": 5.65, "HISS": 5.92, "r²SCAN": 4.43}, "distance_between_the_minima_u½Å": {"HSE06": 2.16, "DD-r²SCAN": 2.13, "HISS": 1.69, "r²SCAN": 2.16}, "longest_move_of_an_atom_Å": {"HSE06": 0.2, "DD-r²SCAN": 0.2, "HISS": 0.14, "r²SCAN": 0.21}, "part_of_each_relaxation_energy_from_ions_beyond_the_cell_eV": 0.29, "states": [{"charge": 0, "net_spin_μB": 0, "structure_in_HSE06": "One Si lies between the sites, with 4 O at 1.61 to 1.70 Å and 1 Zr at 2.92 Å. A 7-fold site of Hf is empty, 1.31 Å from the Si.", "relaxation_energy_eV": {"HSE06": 1.08, "DD-r²SCAN": 1.11, "HISS": 1.05, "r²SCAN": 1.0}, "phonon_energy_meV": {"HSE06": 38, "DD-r²SCAN": 39, "HISS": 48, "r²SCAN": 36}, "Huang_Rhys_factor": {"HSE06": 25.0, "DD-r²SCAN": 24.0, "HISS": 19.0, "r²SCAN": 24.0}}, {"charge": -1, "net_spin_μB": 1, "structure_in_HSE06": "One Si lies between the sites, with 4 O at 1.62 to 1.70 Å and 1 Zr at 2.92 Å. A 7-fold site of Hf is empty, 1.27 Å from the Si.", "relaxation_is_a_rough_one_from_an_extended_curve_in": "HSE06, DD-r²SCAN, HISS and r²SCAN", "relaxation_energy_eV": {"HSE06": 0.95, "DD-r²SCAN": 0.89, "HISS": 0.97, "r²SCAN": 0.91}, "phonon_energy_meV": {"HSE06": 36, "DD-r²SCAN": 37, "HISS": 46, "r²SCAN": 32}, "Huang_Rhys_factor": {"HSE06": 22.0, "DD-r²SCAN": 20.0, "HISS": 18.0, "r²SCAN": 23.0}}], "electron_capture": {"reaction": "Si_Hf(0) + e⁻ → Si_Hf(-1)", "centre": "neutral", "energy_released_eV": {"HSE06": 0.35, "DD-r²SCAN": 0.68, "HISS": 0.58, "r²SCAN": 0.04}, "barrier_rests_on_an_extended_curve_in": "HSE06, DD-r²SCAN, HISS and r²SCAN", "barrier_on_the_curves_eV": {"DD-r²SCAN": 0.02, "HISS": 0.04}, "Marcus's_barrier_eV": {"HSE06": 0.11, "DD-r²SCAN": 0.03, "HISS": 0.05, "r²SCAN": 0.22}, "absorbed_light_that_frees_the_carrier_eV": {"HSE06": 1.43, "DD-r²SCAN": 1.79, "HISS": 1.62, "r²SCAN": 1.04}, "direct_multiphonon_cross_section_at_300_K_cm²": {"HSE06": 7.5e-16, "DD-r²SCAN": 1.9e-14, "HISS": 3.7e-15, "r²SCAN": 6.8e-18}, "its_range_among_the_hybrids_in_decades": 1.4, "in_HSE06": {"coupling_eV_per_u½Å": 0.047, "coupling_taken_at": "Si_Hf(-1)", "Sommerfeld_factor_at_300_K": 1.0, "coefficient_at_300_K_cm³_per_s": 6.5e-09, "cross_section_cm²": {"150 K": 3.7e-16, "450 K": 1.2e-15}, "its_activation_energy_near_300_K_eV": 0.03}}, "hole_capture": {"reaction": "Si_Hf(-1) + h⁺ → Si_Hf(0)", "centre": "attractive", "energy_released_eV": {"HSE06": 5.26, "DD-r²SCAN": 5.65, "HISS": 5.92, "r²SCAN": 4.43}, "barrier_on_the_curves_eV": {"HSE06": "over 2.5", "DD-r²SCAN": "over 2.5", "HISS": "over 2.5", "r²SCAN": "over 2.5"}, "Marcus's_barrier_eV": {"HSE06": "over 2.5", "DD-r²SCAN": "over 2.5", "HISS": "over 2.5", "r²SCAN": "over 2.5"}, "emitted_light_eV": {"HSE06": 4.19, "DD-r²SCAN": 4.54, "HISS": 4.87, "r²SCAN": 3.43}, "its_width_at_0_K_eV": {"HSE06": 0.55, "DD-r²SCAN": 0.56, "HISS": 0.57, "r²SCAN": 0.54}, "doubts_on_the_cross_section": "In HSE06 the capture releases over three times its relaxation energy, where one vibration gives far too little, and other routes usually take over. An attractive centre often captures much faster through its hydrogen-like states.", "direct_multiphonon_cross_section_at_300_K_cm²": {"HSE06": "under 1e-24", "DD-r²SCAN": "under 1e-24", "HISS": "under 1e-24", "r²SCAN": "under 1e-24"}, "in_HSE06": {"coupling_eV_per_u½Å": 0.0068, "coupling_taken_at": "Si_Hf(-1)", "Sommerfeld_factor_at_300_K": 9.0}}, "agreement_between_methods": {"the_level_lies": {"in the gap's upper half": "HSE06, DD-r²SCAN, HISS and r²SCAN"}, "the_lower_barrier_on_the_curves_is": {"the electron's": "HSE06, DD-r²SCAN, HISS and r²SCAN"}, "the_electron's_capture_is": {"not inverted": "HSE06, DD-r²SCAN, HISS and r²SCAN"}, "the_hole's_capture_is": {"inverted": "HSE06, DD-r²SCAN, HISS and r²SCAN"}, "range_of_λ_among_the_hybrids_as_percent_of_its_mean": 1}, "atoms_in_HSE06": {"orbital_that_takes_the_carrier": "By Löwdin's projections at x = 0.5 and one k-point, which can make like atoms differ, it has 57% on Zr1 (mostly d), 8% on Hf2 (mostly d) and 6% on Zr2 (mostly d), and 10% on the half of the atoms that is furthest from the defect.", "bonds_and_near_distances_that_change_most_Å_from_0_to_-1": ["O11–Hf3 2.308 → 2.140", "Zr1–O10 2.223 → 2.378", "Zr1–O12 2.007 → 2.105", "Zr2–O9 2.324 → 2.240", "Zr1–O2 2.151 → 2.219", "Hf1–O10 2.266 → 2.202"], "columns": "atom | place at x = 0, in Å from the defect's middle | move to x = 1, in Å | moments at x = 0 and 1, in μB | Bader charges likewise", "nearest_atoms": ["Si1 | -0.40 -0.33 0.39 | 0.03 0.02 -0.02 | 0.00 0.01 | 3.29 3.28", "O1 | -0.51 -1.18 -0.98 | 0.01 0.01 -0.02 | 0.00 0.00 | -1.57 -1.57", "O2 | 0.86 -0.71 1.34 | 0.01 0.03 0.00 | 0.00 0.01 | -1.56 -1.58", "O3 | -0.94 1.17 0.75 | 0.02 0.03 -0.02 | 0.00 0.00 | -1.56 -1.56", "O4 | -1.58 -1.20 1.27 | 0.00 0.04 -0.05 | 0.00 0.03 | -1.55 -1.57", "O5 | 2.18 -0.85 -1.35 | 0.01 -0.01 0.00 | 0.00 0.00 | -1.31 -1.31", "O6 | 1.62 1.85 -1.76 | -0.01 -0.01 0.00 | 0.00 0.00 | -1.34 -1.35", "O7 | 1.72 1.78 0.98 | 0.01 0.01 0.00 | 0.00 0.00 | -1.33 -1.33", "O8 | -1.35 1.51 -1.78 | 0.00 0.01 -0.01 | 0.00 0.00 | -1.33 -1.33", "Zr1 | 0.12 -2.51 2.27 | -0.12 0.03 0.03 | 0.00 0.51 | 2.72 2.36", "O9 | -0.98 -3.68 0.91 | -0.06 -0.05 -0.03 | 0.00 0.02 | -1.39 -1.41", "O10 | 1.67 -3.37 0.92 | -0.01 -0.04 -0.04 | 0.00 0.01 | -1.39 -1.39", "Hf1 | 0.39 -4.74 -0.36 | 0.00 0.02 0.01 | 0.00 0.01 | 2.78 2.78", "O11 | -1.19 -3.73 3.44 | 0.05 -0.17 0.11 | 0.00 0.05 | -1.38 -1.42", "O12 | 1.44 -3.44 3.47 | 0.03 0.01 0.00 | 0.00 0.02 | -1.37 -1.39", "Hf2 | -2.25 -2.37 4.72 | 0.02 -0.03 -0.03 | 0.00 0.10 | 2.78 2.72", "Zr2 | -2.58 -4.78 2.19 | 0.02 0.05 0.00 | 0.00 0.07 | 2.74 2.70", "O13 | -0.52 -6.42 3.95 | 0.04 -0.06 0.05 | 0.00 0.00 | -1.38 -1.38", "Hf3 | 0.39 -4.79 4.74 | 0.02 0.01 -0.01 | 0.00 0.02 | 2.78 2.77"]}, "curves_in_HSE06": {"columns": "x | Q in u½Å | the cell's energy in eV above its own minimum, of Si_Hf(0) | of Si_Hf(-1). Brackets mark a point that the curve leaves out, as one charge's electrons are changing their state there or before it, and a dash one that wasn't obtained.", "points": ["-1.79 | -3.88 | 2.608 | (2.882)", "-1.32 | -2.87 | 1.405 | (1.710)", "-0.87 | -1.88 | 0.602 | (0.934)", "-0.42 | -0.91 | 0.140 | (0.490)", "0.00 | 0.00 | 0.000 | (0.350)", "0.25 | 0.54 | 0.049 | (0.316)", "0.50 | 1.08 | 0.198 | 0.163", "0.75 | 1.62 | 0.445 | 0.043", "1.00 | 2.16 | 0.793 | 0.000", "1.45 | 3.15 | 1.684 | 0.157", "1.88 | 4.07 | 2.829 | 0.613", "2.32 | 5.01 | 4.309 | 1.410", "2.76 | 5.98 | 6.173 | 2.608"]}, "host_crystal": {"primitive_cell_Å": ["0.0000 5.0511 0.0000", "-0.0077 0.0000 5.0781", "5.2654 0.0000 -0.0080"], "supercell_matrix": [[-2, 1, -1], [1, -2, -1], [-1, -2, 1]], "nearest_image_Å": 12.5, "means_over_directions_in_r²SCAN": {"optical_permittivity": 4.88, "static_permittivity": 23.6, "mean_longitudinal_optical_phonon_meV": 83}, "masses_of_one_band_and_valley_in_HSE06": {"electron": {"density_of_states": 1.8, "harmonic_mean": 1.8}, "hole": {"density_of_states": 2.5, "harmonic_mean": 1.7}}}, "notes_on_the_results": {"notes_with_values_in_HSE06_unless_they_name_another_method": ["In Si_Hf(0), Si has left its site.", "This Si_Hf(-1) lies 0.32 eV above the lowest that was found at that charge, and so is metastable. The level between the two charges' lowest states is at 4.94 eV from the valence band's edge.", "In Si_Hf(-1), Si has left its site."]}, "run_times": ["HSE06 relaxation and search for lower electronic states in our DFT code, 4 runs (144 atoms): 25 to 61 s each on one H100.", "HSE06 in our DFT code: both charges' relaxations, the points of both curves, and the searches for lower electronic states (144 atoms): 226 s on one H100.", "HSE06 relaxation of the perfect supercell, and band edges in the primitive cell, in our DFT code (144 atoms): 24 s on one H200.", "HSE06 electron–phonon couplings with the band edges in our DFT code (144 atoms): 110 s on one H100.", "DD-r²SCAN in our DFT code: both charges' relaxations, the points of both curves, and the searches for lower electronic states (144 atoms): 278 s on one H100.", "DD-r²SCAN relaxation of the perfect supercell, and band edges in the primitive cell, in our DFT code (144 atoms): 24 s on one H200.", "HISS in our DFT code: both charges' relaxations, the points of both curves, and the searches for lower electronic states (144 atoms): 327 s on one H100.", "HISS relaxation of the perfect supercell, and band edges in the primitive cell, in our DFT code (144 atoms): 34 s on one H200.", "r²SCAN in our DFT code: both charges' relaxations, the points of both curves, and the searches for lower electronic states (144 atoms): 1,069 s on 32 vCPUs (AMD EPYC 9755).", "r²SCAN relaxation of the perfect supercell, and band edges in the primitive cell, in our DFT code (144 atoms): 17 s on 32 vCPUs (AMD EPYC)."]}